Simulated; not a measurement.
{"material": "PtTe₂ on AlN(000-1)", "family": "contacts to nitride semiconductors", "design": {"semiconductor": "AlN", "face": "(000-1)", "contact": "PtTe2"}, "name": "PtTe₂ on AlN(000-1)", "semiconductor": "AlN", "semiconductor_face": "(000-1)", "contact": "PtTe2", "contact_structure": "relaxed from COD 1537197", "contact_space_group": "P-3m1", "spin": "none, so any magnetic order is left out", "terminating_element": null, "segregated_element": null, "method": "Periodic cells of alternating semiconductor and contact, each with two interfaces and its own orientation of the contact, which takes the strain. The learned potential PET-MAD chose each cell's endings and arrangement. Our DFT code then relaxed all but the semiconductor's middle in r²SCAN (PAW, 480 eV). A barrier joins r²SCAN's Fermi level to the bulk's HSE06 band edges through the electrostatic potential in that middle, with spin–orbit coupling in the valence edge. It is the named face's, and the interface energy is the mean of that face's and the opposite one's. The interface energy is against the bulk semiconductor and the strained contact, whose strain energy is the learned potential's, at the chemical potentials given, which are in the middle of any range that is left free, and against the pure element for any added atoms. That with no reservoir has each cell at the potentials that favour it least, of those that the two crystals allow. A relaxation has settled once its forces are under 0.12 eV/Å and the next step promises under 0.03 eV, or once they are under 0.35 eV/Å and two steps have gained under 0.03 eV.", "check_against_measurements": {"summary": "This method failed its comparison with measurements on such contacts. Against published electron barriers of 13 contacts on GaN and AlN, it was 1.16 eV off (root mean square), though studies of n-type and p-type layers differ by more than that among themselves. Within one study, the difference between two contacts was 1.00 eV off, which is worse than the 0.42 eV of predicting none. AlGaN₂, BN, most compounds and interface energies are unchecked. That comparison came before the search was made to favour stoichiometric faces, and a rerun of most of its cases was still worse than predicting none. The calculated gaps of GaN and AlN are 3.15 and 5.61 eV, against a measured 3.43 (Liu et al., MRS Proceedings) and 6.02 (Physical Review B 82, 075208, 2010). So these values are this method's, and aren't known to be a real contact's.", "properties": {}}, "notes": ["with one cell, the barrier is that of the arrangement found, and another search could give a different one", "on this polar face the barrier is rough, as the potential's slope in the semiconductor's middle is followed in a straight line to the face", "every interface is clean and at 0 K; the search lets the outer 3 to 4 Å of each crystal mix, which for a reactive metal can take up most or all of the contact, as that may be only 11 Å thick", "the search is short and can miss the lowest arrangement, and the barriers have no image lowering or band bending", "the k-mesh is shifted to leave out the zone's centre, so states at a band's very edge aren't sampled; a negative barrier means that the Fermi level lies in the band, and its size is rough", "VASP supplied the band edges' small steps from the k-mesh to the true extrema, and the spin–orbit shift", "in choosing the cells, any more or less N than a stoichiometric face has was priced at whichever end of the semiconductor's range of chemical potentials favours it least", "the search could add or remove outer atoms, so the element that meets the contact needn't be the one that usually ends this face"], "electron_barrier_eV": 3.02, "hole_barrier_eV": 2.59, "hse06_band_gap_eV": 5.61, "interface_energy_J_per_m2": 1.95, "interface_energy_with_no_reservoir_J_per_m2": 1.96, "values_are": "means over the cells", "cells_without_a_result": 0, "barrier_standard_error_eV": 0.27, "barrier_standard_error_is": "from the 0.27 eV by which such a contact's cells usually scatter", "chemical_potentials_against_the_elements_eV": {"Al": -1.63, "N": -1.63, "Pt": -0.64, "Te": -0.32}, "cells": [{"contact_face": "(0001)", "contact_strains_percent": [1.5, 1.5], "area_angstrom2": 58.5, "formula": "Al63N63Pt12Te24", "electron_barrier_eV": 3.02, "hole_barrier_eV": 2.59, "interface_energy_J_per_m2": 1.95, "rough_electron_barrier_at_the_opposite_face_eV": 1.37, "k_mesh": [4, 4, 1], "largest_force_eV_per_angstrom": 0.093, "relaxation_settled": true, "thickest_mixed_layer_angstrom": 0.0, "contact_atoms": 36, "contact_atoms_over_3.6_angstrom_from_the_semiconductors": 24, "structure_from_the_learned_potential": {"lattice_angstrom": [[6.212, 5.38, 0.0], [-7.765, 2.69, 0.0], [-0.467, 2.595, 39.719]], "species": ["Te", "Te", "Te", "Te", "Pt", "Pt", "Al", "Al", "Al", "Al", "Al", "Al", "Al", "N", "N", "N", "N", "N", "N", "N", "Al", "Al", "Al", "Al", "Al", "Al", "Al", "N", "N", "N", "N", "N", "N", "N", "Al", "Al", "Al", "Al", "Al", "Al", "Al", "N", "N", "N", "N", "N", "N", "N", "Al", "Al", "Al", "Al", "Al", "Al", "Al", "N", "N", "N", "N", "N", "N", "N", "Al", "Al", "Al", "Al", "Al", "Al", "Al", "N", "N", "N", "N", "N", "N", "N", "Al", "Al", "Al", "Al", "Al", "Al", "Al", "N", "N", "N", "N", "N", "N", "N", "Al", "Al", "Al", "Al", "Al", "Al", "Al", "N", "N", "N", "N", "N", "N", "N", "Al", "Al", "Al", "Al", "Al", "Al", "Al", "N", "N", "N", "N", "N", "N", "N", "Al", "Al", "Al", "Al", "Al", "Al", "Al", "N", "N", "N", "N", "N", "N", "N", "Te", "Te", "Te", "Te", "Pt", "Pt", "Te", "Te", "Te", "Te", "Pt", "Pt", "Pt", "Pt", "Te", "Te", "Te", "Te", "Te", "Te", "Te", "Te", "Pt", "Pt", "Pt", "Pt", "Te", "Te", "Te", "Te"], "cartesian_positions_angstrom": [[-1.242, 7.957, -12.897], [-1.738, 2.545, -12.87], [-4.088, 5.317, -12.866], [1.12, 5.114, -12.814], [0.968, 2.466, -12.732], [3.816, 5.314, -12.7], [1.52, 2.68, -10.317], [3.143, 5.375, -10.305], [-1.543, 8.051, -10.267], [-3.174, 5.372, -10.268], [0.067, 5.364, -10.256], [-1.551, 2.685, -10.224], [-4.654, 2.698, -9.688], [-1.552, 6.234, -9.756], [-0.01, 3.589, -9.664], [3.061, 3.592, -9.662], [-1.528, 0.892, -9.655], [-6.235, 3.596, -9.636], [1.592, 6.262, -9.628], [-3.079, 3.607, -9.63], [-1.554, 6.272, -7.78], [3.096, 3.588, -7.752], [0.002, 3.585, -7.748], [-1.556, 0.887, -7.742], [-6.269, 3.625, -7.702], [1.564, 6.214, -7.695], [-3.046, 3.622, -7.69], [-4.657, 2.695, -7.284], [-0.015, 5.375, -7.181], [-1.562, 8.052, -7.179], [-3.102, 5.402, -7.177], [-1.536, 2.679, -7.163], [3.119, 5.367, -7.154], [1.549, 2.707, -7.156], [-4.659, 2.691, -5.279], [-3.105, 5.391, -5.258], [-1.543, 2.684, -5.251], [-0.009, 5.378, -5.259], [-0.004, -0.01, -5.26], [1.554, 2.699, -5.248], [3.115, 5.375, -5.248], [-6.209, 3.582, -4.711], [3.107, 3.585, -4.683], [-3.11, 3.585, -4.714], [-1.553, 6.274, -4.685], [-1.548, 0.894, -4.685], [-0.0, 3.59, -4.684], [1.552, 6.281, -4.713], [-6.212, 3.586, -2.781], [3.106, 3.586, -2.781], [-3.106, 3.586, -2.781], [-1.553, 6.276, -2.781], [-1.553, 0.897, -2.781], [0.0, 3.586, -2.781], [1.553, 6.276, -2.781], [-4.659, 2.69, -2.193], [-3.106, 5.38, -2.193], [-1.553, 2.69, -2.193], [0.0, 5.38, -2.193], [0.0, 0.0, -2.193], [1.553, 2.69, -2.193], [3.106, 5.38, -2.193], [-4.659, 2.69, -0.294], [-3.106, 5.38, -0.294], [-1.553, 2.69, -0.294], [0.0, 5.38, -0.294], [0.0, 0.0, -0.294], [1.553, 2.69, -0.294], [3.106, 5.38, -0.294], [-6.212, 3.586, 0.294], [3.106, 3.586, 0.294], [-3.106, 3.586, 0.294], [-1.553, 6.276, 0.294], [-1.553, 0.897, 0.294], [0.0, 3.586, 0.294], [1.553, 6.276, 0.294], [-6.212, 3.586, 2.193], [3.106, 3.586, 2.193], [-3.106, 3.586, 2.193], [-1.553, 6.276, 2.193], [-1.553, 0.897, 2.193], [0.0, 3.586, 2.193], [1.553, 6.276, 2.193], [-4.659, 2.69, 2.781], [-3.106, 5.38, 2.781], [-1.553, 2.69, 2.781], [0.0, 5.38, 2.781], [0.0, 0.0, 2.781], [1.553, 2.69, 2.781], [3.106, 5.38, 2.781], [-4.656, 2.688, 4.67], [-3.108, 5.382, 4.682], [-1.555, 2.691, 4.674], [0.001, 5.379, 4.677], [0.004, 0.0, 4.677], [1.558, 2.69, 4.684], [3.105, 5.377, 4.68], [-6.202, 3.58, 5.282], [3.107, 3.588, 5.287], [-3.112, 3.583, 5.283], [-1.551, 6.277, 5.273], [-1.552, 0.897, 5.27], [-0.003, 3.584, 5.273], [1.551, 6.282, 5.283], [-1.562, 0.899, 7.152], [-1.552, 6.275, 7.16], [-0.002, 3.576, 7.162], [-6.199, 3.589, 7.171], [1.552, 6.279, 7.172], [-3.108, 3.591, 7.173], [3.108, 3.586, 7.192], [1.545, 2.68, 7.753], [0.003, 0.014, 7.758], [-3.089, 5.375, 7.765], [0.001, 5.372, 7.766], [3.099, 5.398, 7.767], [-1.567, 2.683, 7.774], [-4.645, 2.683, 7.853], [-1.539, 8.065, 9.625], [-1.54, 2.695, 9.649], [-0.053, 5.337, 9.648], [1.592, 2.743, 9.649], [3.07, 5.297, 9.655], [-3.128, 5.465, 9.668], [-4.62, 2.674, 9.752], [-1.582, 0.876, 10.208], [3.102, 3.579, 10.188], [-0.01, 3.529, 10.206], [-1.53, 6.325, 10.206], [-6.19, 3.605, 10.229], [-3.046, 3.645, 10.319], [1.51, 6.208, 10.314], [-1.638, 0.691, 12.304], [-6.106, 3.749, 12.328], [-2.576, 4.248, 12.385], [1.058, 5.553, 12.388], [-0.19, 3.043, 12.435], [-1.332, 6.787, 12.428], [-0.321, 2.918, 15.187], [-1.172, 6.907, 15.172], [2.746, 5.565, 15.341], [-4.298, 4.254, 15.338], [-5.017, 1.994, 16.613], [-1.143, 0.648, 16.578], [-1.942, 4.687, 16.572], [1.972, 3.351, 16.668], [-2.66, 2.451, 17.962], [1.177, 1.08, 17.956], [0.367, 5.15, 17.958], [4.322, 3.8, 17.995], [2.745, 5.593, 20.736], [-1.144, 6.927, 20.761], [-0.378, 2.895, 20.743], [-4.231, 4.24, 20.747], [-5.023, 2.003, 22.087], [-1.145, 0.657, 22.082], [-1.917, 4.69, 22.095], [1.965, 3.346, 22.063], [-2.704, 2.451, 23.465], [1.196, 1.106, 23.411], [0.423, 5.135, 23.459], [4.292, 3.789, 23.413]]}, "structure_relaxed_in_r2scan": {"lattice_angstrom": [[6.212, 5.38, 0.0], [-7.765, 2.69, 0.0], [-0.479, 2.735, 39.564]], "species": ["Te", "Te", "Te", "Te", "Pt", "Pt", "Al", "Al", "Al", "Al", "Al", "Al", "Al", "N", "N", "N", "N", "N", "N", "N", "Al", "Al", "Al", "Al", "Al", "Al", "Al", "N", "N", "N", "N", "N", "N", "N", "Al", "Al", "Al", "Al", "Al", "Al", "Al", "N", "N", "N", "N", "N", "N", "N", "Al", "Al", "Al", "Al", "Al", "Al", "Al", "N", "N", "N", "N", "N", "N", "N", "Al", "Al", "Al", "Al", "Al", "Al", "Al", "N", "N", "N", "N", "N", "N", "N", "Al", "Al", "Al", "Al", "Al", "Al", "Al", "N", "N", "N", "N", "N", "N", "N", "Al", "Al", "Al", "Al", "Al", "Al", "Al", "N", "N", "N", "N", "N", "N", "N", "Al", "Al", "Al", "Al", "Al", "Al", "Al", "N", "N", "N", "N", "N", "N", "N", "Al", "Al", "Al", "Al", "Al", "Al", "Al", "N", "N", "N", "N", "N", "N", "N", "Te", "Te", "Te", "Te", "Pt", "Pt", "Te", "Te", "Te", "Te", "Pt", "Pt", "Pt", "Pt", "Te", "Te", "Te", "Te", "Te", "Te", "Te", "Te", "Pt", "Pt", "Pt", "Pt", "Te", "Te", "Te", "Te"], "cartesian_positions_angstrom": [[-1.208, 7.932, -12.884], [-1.71, 2.548, -12.866], [-4.031, 5.284, -12.85], [1.111, 5.083, -12.785], [1.02, 2.447, -12.74], [3.791, 5.295, -12.72], [1.519, 2.692, -10.351], [3.15, 5.369, -10.348], [-1.546, 8.058, -10.29], [-3.177, 5.374, -10.289], [0.058, 5.364, -10.282], [-1.547, 2.678, -10.242], [-4.661, 2.702, -9.874], [-1.558, 6.237, -9.741], [-0.01, 3.591, -9.652], [3.064, 3.595, -9.656], [-1.532, 0.889, -9.642], [-6.226, 3.6, -9.634], [1.592, 6.277, -9.641], [-3.092, 3.597, -9.634], [-1.555, 6.268, -7.799], [3.091, 3.59, -7.768], [0.0, 3.586, -7.761], [-1.553, 0.888, -7.754], [-6.247, 3.613, -7.724], [1.566, 6.243, -7.726], [-3.072, 3.608, -7.717], [-4.66, 2.695, -7.218], [-0.007, 5.381, -7.177], [-1.556, 8.052, -7.172], [-3.106, 5.395, -7.174], [-1.545, 2.684, -7.158], [3.113, 5.373, -7.151], [1.546, 2.701, -7.15], [-4.66, 2.692, -5.276], [-3.106, 5.388, -5.266], [-1.548, 2.686, -5.257], [-0.007, 5.38, -5.267], [-0.003, -0.009, -5.265], [1.552, 2.696, -5.255], [3.11, 5.377, -5.256], [-6.212, 3.584, -4.696], [3.107, 3.586, -4.681], [-3.108, 3.588, -4.699], [-1.554, 6.274, -4.683], [-1.55, 0.895, -4.683], [-0.001, 3.59, -4.682], [1.551, 6.28, -4.697], [-6.212, 3.586, -2.781], [3.106, 3.586, -2.781], [-3.106, 3.586, -2.781], [-1.553, 6.276, -2.781], [-1.553, 0.897, -2.781], [0.0, 3.586, -2.781], [1.553, 6.276, -2.781], [-4.659, 2.69, -2.193], [-3.106, 5.38, -2.193], [-1.553, 2.69, -2.193], [0.0, 5.38, -2.193], [0.0, 0.0, -2.193], [1.553, 2.69, -2.193], [3.106, 5.38, -2.193], [-4.659, 2.69, -0.294], [-3.106, 5.38, -0.294], [-1.553, 2.69, -0.294], [0.0, 5.38, -0.294], [0.0, 0.0, -0.294], [1.553, 2.69, -0.294], [3.106, 5.38, -0.294], [-6.212, 3.586, 0.294], [3.106, 3.586, 0.294], [-3.106, 3.586, 0.294], [-1.553, 6.276, 0.294], [-1.553, 0.897, 0.294], [0.0, 3.586, 0.294], [1.553, 6.276, 0.294], [-6.212, 3.586, 2.193], [3.106, 3.586, 2.193], [-3.106, 3.586, 2.193], [-1.553, 6.276, 2.193], [-1.553, 0.897, 2.193], [0.0, 3.586, 2.193], [1.553, 6.276, 2.193], [-4.659, 2.69, 2.781], [-3.106, 5.38, 2.781], [-1.553, 2.69, 2.781], [0.0, 5.38, 2.781], [0.0, 0.0, 2.781], [1.553, 2.69, 2.781], [3.106, 5.38, 2.781], [-4.657, 2.688, 4.678], [-3.109, 5.382, 4.694], [-1.555, 2.69, 4.683], [-0.001, 5.38, 4.686], [0.004, -0.001, 4.682], [1.558, 2.691, 4.696], [3.107, 5.376, 4.69], [-6.204, 3.579, 5.265], [3.109, 3.589, 5.28], [-3.111, 3.582, 5.268], [-1.551, 6.28, 5.262], [-1.548, 0.896, 5.258], [-0.004, 3.586, 5.258], [1.552, 6.28, 5.264], [-1.555, 0.897, 7.155], [-1.549, 6.276, 7.168], [-0.003, 3.577, 7.163], [-6.202, 3.587, 7.168], [1.553, 6.278, 7.167], [-3.108, 3.589, 7.174], [3.114, 3.586, 7.212], [1.544, 2.679, 7.715], [0.006, 0.013, 7.749], [-3.081, 5.372, 7.745], [0.002, 5.373, 7.734], [3.104, 5.404, 7.743], [-1.566, 2.679, 7.744], [-4.653, 2.682, 7.806], [-1.525, 8.057, 9.647], [-1.536, 2.692, 9.636], [-0.056, 5.343, 9.638], [1.585, 2.748, 9.629], [3.072, 5.31, 9.652], [-3.112, 5.452, 9.68], [-4.633, 2.667, 9.719], [-1.572, 0.875, 10.194], [3.107, 3.581, 10.113], [-0.01, 3.544, 10.152], [-1.529, 6.316, 10.198], [-6.174, 3.627, 10.214], [-3.064, 3.616, 10.25], [1.506, 6.215, 10.26], [-1.566, 0.718, 12.293], [-6.005, 3.891, 12.332], [-2.751, 4.036, 12.356], [1.105, 5.607, 12.386], [-0.194, 3.083, 12.393], [-1.224, 6.932, 12.424], [-0.405, 2.948, 15.144], [-1.24, 6.922, 15.16], [2.654, 5.567, 15.296], [-4.355, 4.276, 15.295], [-5.09, 2.014, 16.571], [-1.216, 0.644, 16.571], [-2.004, 4.708, 16.577], [1.892, 3.364, 16.628], [-2.741, 2.449, 17.911], [1.102, 1.101, 17.896], [0.304, 5.166, 17.899], [4.255, 3.804, 17.974], [2.729, 5.601, 20.596], [-1.193, 6.929, 20.592], [-0.415, 2.9, 20.596], [-4.261, 4.247, 20.59], [-5.054, 2.005, 21.924], [-1.163, 0.662, 21.937], [-1.945, 4.698, 21.939], [1.937, 3.352, 21.904], [-2.732, 2.466, 23.302], [1.179, 1.108, 23.247], [0.4, 5.152, 23.286], [4.259, 3.788, 23.244]]}}], "run_times": ["structure search with the learned potential PET-MAD, 2 runs (162 to 180 atoms): 554 to 635 s each on 16 vCPUs (AMD EPYC).", "r²SCAN relaxation in our DFT code (162 atoms): 322 s on 16 vCPUs (Intel Xeon).", "r²SCAN single point in our DFT code (162 atoms): 547 s on 16 vCPUs (Intel Xeon)."]}